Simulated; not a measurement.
{"formula": "BiSb2Te3", "space_group": "P-3m1", "property": "band gap", "method": {"name": "HSE06, without phonons or spin–orbit coupling, but for the values that name the coupling", "program": "dft", "known_error": "In our tests HSE06 closed several narrow gaps, of up to 0.3 eV, and an optical one of 0.75 eV. A zero can also be false where the real crystal has a lower symmetry."}, "notes": ["The calculation keeps the crystal's symmetry, so it could miss a gap that needs orbitals or charges to order, or atoms to pair."], "caution": "The crystal's structure or ground state is in some doubt; see the notes after the results.", "structure": {"cell": {"a": 4.34, "c": 24.476}, "sites": [["Bi", "2c", 0, 0, 0.1322], ["Sb", "2d", "1/3", "2/3", 0.2963], ["Sb", "2d", "1/3", "2/3", 0.5309], ["Te", "2c", 0, 0, 0.3647], ["Te", "2d", "1/3", "2/3", 0.061], ["Te", "2d", "1/3", "2/3", 0.7833]], "relaxed_in": "r²SCAN+rVV10", "starting_structure": "a calculated one from the Open Quantum Materials Database"}, "values": {"band_gap_eV": 0.0, "band_gap_with_spin_orbit_eV": 0.0}, "ground_state": {"method": "r²SCAN+rVV10", "program": "dft", "energy_above_hull_meV_per_atom": 7, "band_gap_eV": 0.0, "band_gap_with_spin_orbit_eV": 0.0, "magnetic_order": "none"}, "notes_on_the_results": {"notes": ["The bands touch, cross or nearly do, so any gap is under 0.05 eV.", "The band edges aren't followed once the gap has closed, so how far the bands overlap or have crossed is unknown.", "When HSE06 is made self-consistent with spin–orbit coupling, any gap is still under 0.05 eV.", "The remaining notes are on the crystal's structure and ground state.", "The ground state's bands, in r²SCAN+rVV10, touch or overlap only slightly, and that functional can close a real gap.", "Spin–orbit coupling takes the ground state's density of states at the Fermi level from 0.01 to 0.07 per eV per atom."]}, "run_times": {"this_property": ["HSE06 single point with band energies (12 atoms, 36 k-points, bands at 6 k-points): 41 s on 16 vCPUs (AMD EPYC).", "HSE06+SOC single point with band energies (12 atoms, 36 k-points, bands at 2 k-points): 4.7 min on 32 vCPUs (AMD EPYC).", "Together these used 2.7 vCPU-hours."]}}